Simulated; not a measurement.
{"formula": "CuCr4GeS8", "space_group": "F-43m", "property": "relaxed structure and formation energy", "method": {"name": "r²SCAN", "program": "dft", "known_error": "On magnetic metals in our tests, it missed measured formation enthalpies by 0.08 eV per atom and volumes by 2% on average. Its competing phases and elements may have used any of our builds. Put on one zero, their energies agreed within 0.13 meV per atom in nine of ten, but about one magnetic run in fifty ended in another state."}, "notes": ["A learned potential took the relaxation's first steps, and DFT finished it. No distortion of lower symmetry was looked for, except any that an order of spins or orbitals brings, so the crystal may be unstable against one.", "The hull is built from a list of measured and predicted phases of these elements, in the same method. Most of those were relaxed by a learned potential and then loosely by DFT, which in a few left the potential's cell as it was.", "In our tests the cohesive energies of 22 transition metals missed by 0.4 eV per atom on average, and a compound carries its elements' errors in proportion.", "The states at the Fermi level are averaged over about 0.1 eV.", "A label such as S1 counts that element's sites, in the structure's order.", "Our list of phases has no other structure of this formula, so none was compared.", "Without a U, r²SCAN can turn an insulating sulfide or selenide with moments into a metal, as r²SCAN did GaV₄S₈ in our tests, though most such metals had no gap in HSE06 either.", "r²SCAN can give a metal moments that are too large, or that the real one lacks, and can choose the wrong order."], "values": {"formation_energy_eV_per_atom": -0.867, "energy_above_hull_meV_per_atom": 4, "cohesive_energy_eV_per_atom": 4.11, "band_gap_eV": 0.0, "states_at_fermi_level_per_eV_per_atom": 0.11, "unenhanced_sommerfeld_coefficient_mJ_per_K2_per_mol_of_atoms": 0.26, "density_g_per_cm3": 4.0, "volume_Å3_per_atom": 17.83, "magnetic_order": "ferromagnetic", "kind_of_order_is_decided_in_this_method": true, "net_moment_μB_per_formula_unit": 11.18, "dimensions_of_bonding": 3, "is_polar": false, "nearest_neighbours_Å": {"Cu–S": 2.3, "Ge–S": 2.37, "Cr–S": 2.38}, "neighbours": {"Cu": "4 S at 2.30 Å [CuS₄ tetrahedron]", "Cr": "6 S (3 at 2.38 and 3 at 2.43 Å) [CrS₆ octahedron, angles 82 to 95°]", "Ge": "4 S at 2.37 Å [GeS₄ tetrahedron]", "S1": "1 Ge at 2.37 Å and 3 Cr at 2.43 Å", "S2": "1 Cu at 2.30 Å and 3 Cr at 2.38 Å"}, "shortest_distances_of_other_pairs_Å": {"Cr–Cr": 3.43}, "lowest_mixture_of_other_formulas": [{"formula": "Cu3Cr8GeS16", "space_group": "R3m", "share_of_atoms": 0.667, "formation_energy_eV_per_atom": -0.89, "structure_is_by_analogy": true}, {"formula": "Cr2S3", "space_group": "R-3", "share_of_atoms": 0.238, "formation_energy_eV_per_atom": -1.044, "structure_is_from": "the Materials Project"}, {"formula": "GeS2", "space_group": "P2_1/c", "share_of_atoms": 0.071, "formation_energy_eV_per_atom": -0.402, "structure_is_from": "the Materials Project"}, {"formula": "Ge", "share_of_atoms": 0.024}], "energy_above_that_mixture_meV_per_atom": 4}, "structure": {"cell": {"a": 9.994}, "sites": [["Cu", "4a", 0, 0, 0], ["Cr", "16e", 0.6287, 0.6287, 0.6287], ["Ge", "4c", 0.25, 0.25, 0.25], ["S", "16e", 0.387, 0.387, 0.387], ["S", "16e", 0.8669, 0.8669, 0.8669]], "relaxed_in": "r²SCAN", "before_relaxation": {"source": "a guess, made by putting other elements into another crystal's structure, and relaxing or resizing it with learned potentials", "space_group": "F-43m", "cell": {"a": 10.023}, "sites": [["Cu", "4a", 0, 0, 0], ["Cr", "16e", 0.6288, 0.6288, 0.6288], ["Ge", "4c", 0.25, 0.25, 0.25], ["S", "16e", 0.3864, 0.3864, 0.3864], ["S", "16e", 0.8669, 0.8669, 0.8669]]}}, "notes_on_the_results": {"notes": ["Through its 4 S, Cu shares corners with 12 Cr. Through its 6 S, Cr shares edges with 6 Cr, and corners with 3 Cu and 3 Ge. Through its 4 S, Ge shares corners with 12 Cr.", "The formation energy is relative to fcc Cu, antiferromagnetic bcc Cr, diamond Ge and orthorhombic S₈.", "The relaxed crystal is itself among the listed phases, one built by analogy with a form of CuGaCr₄S₈.", "It has no gap, as the valence and conduction bands overlap, by at least 0.65 eV."]}, "run_times": {"relaxation_and_ground_state": ["The learned potential PET-OMat, first guess at the structure, which DFT may not use (14 atoms): 11 s on 4 vCPUs (AMD EPYC).", "r²SCAN single point, 4 runs (14 atoms): from 10 s (6×6×6 k-mesh, light settings) to 30 s (7×7×7 k-mesh, spin-polarised) on 4 vCPUs (AMD EPYC), summing to 78 s.", "r²SCAN single point, 7 runs (spin-polarised): from 13 s (14 atoms, 432 k-points) to 31 s (28 atoms, 108 k-points, light settings) on 16 vCPUs (AMD EPYC), summing to 2.6 min.", "r²SCAN relaxation, 2 runs (spin-polarised, 5 steps): 17 s (14 atoms, 6×6×6 k-mesh) and 32 s (28 atoms, 72 k-points) on 16 vCPUs (AMD EPYC).", "r²SCAN single point with band energies, 4 runs (14 atoms, 432 k-points, spin-polarised): from 14 s (bands at 10 k-points) to 34 s (bands at 132 k-points) on 16 vCPUs (AMD EPYC), summing to 82 s.", "Together these used 83 vCPU-minutes."]}}